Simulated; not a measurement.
{"formula": "Mg8AgZn2", "space_group": "C2/m", "property": "orbital make-up of the electronic states", "method": {"name": "r²SCAN, with Löwdin's projections of the states", "program": "our DFT code", "known_error": "In our tests on 61 crystals, our DFT code and VASP agreed within 0.05 eV on a centre and 1 point on a share nine times in ten, but another choice of orbitals often changes a share by 10 to 60% of itself, and typically moves a centre by 0.1 eV, or by 0.3 for an early metal's d and 0.7 for a metal's p."}, "notes": ["Our DFT code projects the states on free atoms' orbitals, made orthogonal by Löwdin's method, and our own script averages over energy, so counts and shares are approximate.", "A shell's centre is the mean energy of the middle 80% of its filled states, over all its element's atoms, and its marks are the means around their 10% and 90% points. Its count includes its share of the bonds, so a formally empty shell has one too.", "In our tests against measurement (in arXiv:1505.05245 and arXiv:2007.11150), r²SCAN put the d states of Zn and Cd 1.6 to 3.2 eV too high.", "Energies are from the Fermi level, and states are counted down to −12 eV, or −17 for Zn 3d. A shell may have gaps between its marks, so its centre is a mean and needn't be a level. Weight in a distant band can pull a mark far out, and the centre too.", "Densities of states are of both spins, and are converged to about 5%, except beside narrow peaks and in dips. Those at the Fermi level are averaged over about 0.1 eV, so beside a steep edge they take in its tail."], "caution": "Some of these results are doubtful; see the notes after them.", "values": {"filled_shells": {"Ag 4d": {"electrons_per_atom": 9.9, "centre_eV": -5.5, "lower_mark_eV": -5.7, "upper_mark_eV": -5.1}, "Zn 3d": {"electrons_per_atom": 10.0, "centre_eV": -7.61, "lower_mark_eV": -7.7, "upper_mark_eV": -7.5}}, "states_at_the_fermi_level_per_eV_per_atom": 0.3, "mean_states_per_eV_per_atom_in_ranges_from_the_fermi_level": {"−1.5 to 0 eV": 0.34, "−0.3 to 0 eV": 0.3, "0 to 0.3 eV": 0.32, "0 to 1.5 eV": 0.34}, "shares_at_the_fermi_level_percent": {"Ag 4d": 1, "the rest": 99}, "states_at_the_fermi_level_per_eV_per_atom_of_its_element": {"Ag 4d": 0.021, "Zn 3d": 0.004}}, "structure": {"cell": {"a": 15.332, "b": 4.604, "c": 6.806, "beta": 114.16}, "sites": [["Mg", "4i", 0.1041, 0, 0.4474], ["Mg", "4i", 0.1689, 0, 0.9287], ["Mg", "4i", 0.3185, 0, 0.7443], ["Mg", "4i", 0.4763, 0, 0.2357], ["Ag", "2a", 0, 0, 0], ["Zn", "4i", 0.3151, 0, 0.3303]], "relaxed_in": "r²SCAN", "starting_structure": "a calculated one from the Alexandria database"}, "ground_state": {"method": "r²SCAN", "program": "our DFT code", "energy_above_hull_meV_per_atom": 34, "magnetic_order": "none"}, "notes_on_the_results": {"notes": ["Within 1.5 eV of the Fermi level the density of states, per eV and atom and averaged over about 0.1 eV, is highest (0.39) at +1.40 eV. Within 1.5 eV of the Fermi level it is lowest (0.29) at −0.30 eV.", "The rest of the states lies in shells that aren't named, such as most elements' outer s, or in no orbital, as between the atoms. At the Fermi level it is so large that the named shells are a poor description. Most metals' empty p shells aren't projected on, so their neighbours' counts and shares take in part of that weight."]}, "run_times": {"this_property": ["Our DFT code, r²SCAN single point with density of states (11 atoms, 384 k-points, 2,475-point k-mesh for the density of states): 46 s on 16 vCPUs (AMD EPYC)."]}}